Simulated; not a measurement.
{"formula": "FeGa2GeO6", "space_group": "C2/c", "property": "band gap", "method": {"name": "HSE06, without phonons or spin–orbit coupling", "program": "dft", "known_error": "In our tests on 44 magnetic insulators of 3d metals, HSE06 missed the measured gap, mostly an edge of absorption, by 0.7 eV on average, and was usually too wide."}, "notes": ["Whether the gap is direct is judged in the zone of the magnetic cell, which is twice as large as the crystal's primitive cell and folds its bands.", "The remaining notes are on the crystal's structure and ground state.", "r²SCAN+U can choose the wrong magnetic order, or give one to a crystal that really has none."], "caution": "The crystal's structure or ground state is in some doubt; see the notes after the results.", "structure": {"cell": {"a": 9.364, "b": 8.899, "c": 5.169, "beta": 97.28}, "sites": [["Fe", "4e", 0, 0.0843, 0.25], ["Ga", "8f", 0.186, 0.4023, 0.2931], ["Ge", "4e", 0, 0.7315, 0.25], ["O", "8f", 0.1028, 0.2572, 0.0789], ["O", "8f", 0.1165, 0.1073, 0.6374], ["O", "8f", 0.129, 0.4151, 0.6289]], "relaxed_in": "r²SCAN+U (U = 2.5 eV on Fe)", "starting_structure": "a calculated one from the Alexandria database"}, "values": {"band_gap_eV": 1.37, "gap_type": "indirect, but nearly direct", "least_direct_gap_eV": 1.38, "sizes_of_the_largest_moments_within_atomic_spheres_μB": {"Fe": 3.46}}, "ground_state": {"method": "r²SCAN+U", "program": "dft", "energy_above_hull_meV_per_atom": 30, "band_gap_eV": 0.87, "magnetic_order": "antiferromagnetic", "kind_of_order_is_decided_in_this_method": false}, "notes_on_the_results": {"notes": ["The remaining notes are on the crystal's structure and ground state.", "The magnetic order is undecided, since the lowest states are too close to rank with confidence.", "The gap depends on the order: in r²SCAN+U and on the same k-points, another state, with a net moment of 4.0 μB per formula unit, has a gap that is 0.05 eV narrower."]}, "run_times": {"this_property": ["HSE06 single point with band energies, 2 runs (40 atoms, 16 k-points, bands at 4 k-points, spin-polarised): 81 to 82 s each on 16 vCPUs (AMD EPYC).", "PBEsol+U single point, 2 runs (40 atoms, 6 k-points, spin-polarised): 15 to 16 s each on 4 vCPUs (AMD EPYC).", "PBEsol+U search for the lowest filling of the orbitals (40 atoms, 6 k-points, spin-polarised, light settings): 80 s on 4 vCPUs (AMD EPYC).", "Together these used 51 vCPU-minutes."]}}